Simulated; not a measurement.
{"formula": "SiO2", "space_group": "C222_1", "property": "lattice thermal conductivity", "of": {"temperature_K": 600}, "method": {"name": "the phonons' Boltzmann equation by relaxation times, with three-phonon and isotope scattering, and wave-like tunnelling between branches, on forces from r²SCAN", "program": "The DFT code and phono3py 4.13, with our own scripts for the force constants", "known_error": "In our tests near 300 K, some in PBEsol, crystals that were too anharmonic for this method or had imaginary modes came out at 0.3 to 4 times the measured value."}, "notes": ["An element's sites are numbered in the order in which the structure lists them.", "Wavevectors q are in the reciprocal axes of the conventional cell.", "The remaining notes are on the crystal's structure and ground state.", "The gap in r²SCAN is typically 20 to 30% too narrow, by our tests."], "caution": "Some of these results are doubtful; see the notes after them.", "structure": {"cell": {"a": 4.932, "b": 8.827, "c": 8.202}, "sites": [["Si", "8c", 0.0914, 0.1639, 0.0628], ["O", "4a", 0.1912, 0, 0], ["O", "4b", 0, 0.1544, 0.25], ["O", "8c", 0.1593, 0.2187, 0.549]], "relaxed_in": "r²SCAN", "starting_structure": "a calculated one from the Materials Project"}, "values": {"conductivity_W_per_m_K": null}, "ground_state": {"method": "r²SCAN", "program": "dft", "energy_above_hull_meV_per_atom": 9, "magnetic_order": "none"}, "notes_on_the_results": {"notes": ["The conductivity isn't settled, since the fitted force constants give imaginary phonons, among them one of 18i cm⁻¹ at q = (0, 1, 2/5) (in the Brillouin zone of C222_1), with 72% of its kinetic energy on O (34% on O2 and 21% on O3) and 28% on Si, so the crystal may be unstable at 0 K in this method, though the error from the fit or the k-points can be as large in a soft mode.", "With the imaginary modes simply left out, phono3py gives 2.5 W/(m K) at 600 K, as a mean over directions, with principal values from 2.3 to 2.8. That is by relaxation times and tunnelling, and without four-phonon scattering. It may be far off, and counts as no value. In our test in DFT, five real crystals with modes of up to 110i cm⁻¹ came out at 0.3 to 1.9 times their measured conductivities.", "Its harmonic spectrum, by frozen waves, leaves it unsettled whether any mode is imaginary. The lowest came out at 15i cm⁻¹ at q = (0, 1, 3/8).", "The remaining notes are on the crystal's structure and ground state.", "The crystal's relaxation moved far from the starting structure.", "The crystal lies 9 meV per atom above another structure of this formula, a measured one (COD 9005017) in space group P3_221."]}, "run_times": {"this_property": ["Drawing of randomly displaced supercells: 2 s on 4 vCPUs (Intel Xeon).", "r²SCAN single point, 72 runs: from 9 s (36 atoms, 2×2×2 k-mesh) to 21 s (60 atoms, 4 k-points) on 4 vCPUs (AMD EPYC), summing to 16 min.", "r²SCAN single point, 50 runs: from 6 s (48 atoms, 2×2×2 k-mesh) to 10 s (60 atoms, 6 k-points) on 16 vCPUs (AMD EPYC), summing to 6.2 min.", "r²SCAN DFPT permittivity and Born charges with their ground state (12 atoms, 48 k-points, further k-points of its own for the field's response): 6 s on 16 vCPUs (AMD EPYC).", "phono3py, harmonic phonons, after a fit of force constants to given forces (12 atoms, 770 q-points): 39 s on 16 vCPUs (AMD EPYC).", "phono3py, phonon Boltzmann transport by relaxation times with three-phonon scattering, after a fit of force constants to given forces (12 atoms, 770 q-points): 3.3 min on 16 vCPUs (AMD EPYC).", "Together these used 3.8 vCPU-hours."]}}